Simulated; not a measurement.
{"formula": "RhNbO4", "space_group": "I4_1md", "property": "dielectric response", "method": {"name": "r²SCAN perturbation theory, at 0 K", "program": "dft", "known_error": "In our tests against measurements, in r²SCAN, electronic permittivities over 5, in transition metals' compounds, were typically 16% too high (12 crystals), and static ones over 40 were from 6 to 130% too high, the largest worst (8, mostly measured at room temperature)."}, "notes": ["In our tests on crystals that have gaps under 1.5 eV and no Pb or Bi, the electronic permittivity was up to 40% off.", "The indices and the reflectance, at normal incidence, hold well below the gap and above the vibrations, and the polarisability is by Clausius and Mossotti's relation. A single permittivity is a mean over directions, and the single index and the reflectance follow from the mean electronic permittivity. The principal indices are listed lowest first, and the birefringence is their spread.", "Tensors have x along a and y in the plane of a and b, and a Born tensor is that of the atom at its site's listed position, with a row for each direction of the field. An element's sites are numbered in the structure's order.", "The listed frequencies are harmonic, at Γ and transverse, with each degenerate set given once. Stability away from Γ wasn't calculated.", "The static permittivity is for a cell that keeps its shape, so it leaves out any part from a piezoelectric strain.", "The remaining notes are on the crystal's structure and ground state.", "In our tests on compounds of Rh, Ir, Pd, Pt or Au with oxygen or a halogen, the gap in r²SCAN was typically 30 to 50% narrower than HSE06's, which may itself be too wide."], "caution": "Some of these results are doubtful; see the notes after them.", "values": {"static_permittivity": 40.3, "electronic_permittivity": 8.63, "ionic_permittivity": 31.7, "refractive_index": 2.94, "principal_refractive_indices": [2.923, 2.923, 2.966], "birefringence": 0.044, "reflectance_below_the_gap": 0.242, "electronic_polarisability_Å3_per_formula_unit": 11.5, "static_permittivity_tensor": [[50.2, 0, 0], [0, 50.2, 0], [0, 0, 20.7]], "electronic_permittivity_tensor": [[8.54, 0, 0], [0, 8.54, 0], [0, 0, 8.8]], "born_charges_e": [{"site": "Rh", "mean": 1.79, "tensor": [[2.33, 0, 0], [0, 1.09, 0], [0, 0, 1.95]]}, {"site": "Nb", "mean": 7.58, "tensor": [[8.05, 0, 0], [0, 6.49, 0], [0, 0, 8.2]]}, {"site": "O1", "mean": -2.87, "tensor": [[-0.86, 0, 0], [0, -4.6, -0.59], [0, -0.1, -3.16]]}, {"site": "O2", "mean": -1.81, "tensor": [[-0.79, 0, 0], [0, -2.73, 0.77], [0, 0.08, -1.91]]}], "infrared_active_frequencies_cm-1": [116, 185, 257, 268, 307, 355, 425, 456, 488, 525, 543, 610, 709, 802], "permittivity_that_each_adds": [19.6, 4.58, 0.83, 1.73, 0.03, 0.54, 1.7, 0.31, 0.81, 0.45, 0.55, 0.05, 0.54, 0.05], "other_optical_frequencies_cm-1": [123, 182, 245, 291, 299, 386, 476, 568, 691, 812], "highest_polar_longitudinal_frequency_cm-1": 813}, "structure": {"cell": {"a": 6.702, "c": 5.99}, "sites": [["Rh", "4a", 0, 0, 0], ["Nb", "4a", 0, 0, 0.4831], ["O", "8b", 0, 0.1955, 0.7423], ["O", "8b", 0, 0.2043, 0.2599]], "relaxed_in": "r²SCAN", "starting_structure": "a calculated one from the Materials Project"}, "ground_state": {"method": "r²SCAN", "program": "dft", "energy_above_hull_meV_per_atom": 12, "magnetic_order": "none"}, "notes_on_the_results": {"notes": ["The k-mesh may be coarse for the vibrations. It wasn't refined further, since a small error in their forces would change the static permittivity by under 4%.", "The least direct gap is only 1.24 eV in r²SCAN, whose gaps are usually too narrow, so the electronic permittivity and the figures that grow with it may be too large. In our tests r²SCAN's ε∞ was 7% above measurement in GaAs, but 29% in Cu₂O, whose band edge has d states.", "Of the 31.7 that the ions add to the mean permittivity, 19.6 comes from the vibration at 116 cm⁻¹ (kinetic energy 48% Nb, 34% Rh and 18% O) and 4.58 from that at 185 cm⁻¹ (47% Nb, 38% O and 15% Rh). The polar vibrations' mean frequency, weighted by what each adds and taken over inverse squares, is 139 cm⁻¹.", "The lowest optical vibration's kinetic energy is 48% Nb, 34% Rh and 18% O, and the highest one's 98% O.", "The remaining notes are on the crystal's structure and ground state.", "The crystal lies 12 meV per atom above another structure of this formula, one from our own calculations in space group P-42_1m."]}, "run_times": {"this_property": ["r²SCAN DFPT Γ-point phonons, permittivity and Born charges with their ground state (12 atoms, 192 k-points, further k-points of its own for the field's response): 2.4 min on 4 vCPUs (Intel Xeon 6975P-C)."]}}